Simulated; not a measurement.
{"material": "amorphous Hf₀.₉Si₀.₁O₂ on InAs", "family": "amorphous insulators on silicon, germanium and other cubic channels", "design": {"channel": "InAs", "host": "Hf", "guest": "Si", "share": 0.1, "nitrogen": 0}, "what": "one periodic stack of amorphous Hf₀.₉Si₀.₁O₂ and InAs(001), with two interfaces", "formula": "Hf45In48As40O112Si5", "method": "A stack is periodic, with two abrupt interfaces on InAs(001), and has no native oxide, interlayer, hydrogen or fixed charge. Both of the channel's faces end in In. The insulator has just enough extra anions to take the electrons of the faces' cut bonds. The insulator was melted and quenched between the faces by the learned potential PET-MAD, with every mass set to 25 u, under restraints that keep the channel whole, its back bonds free of anions, the anions apart and the film unpolarised. Then r²SCAN relaxed it for up to about eight steps at one k-point, with the channel's inner planes held, and lined up the two sides by the potentials at their atoms. The insulator's edges are medians over 6 cells of the glass alone, which PET-MAD quenched and r²SCAN relaxed. They are from PBE0 with 1/ε∞ of exact exchange, in one snapshot of PET-MAD's zero-point and 300 K vibrations. The channel's edges are HSE06's at r²SCAN's lattice, with the valence edge raised as spin–orbit coupling raises r²SCAN's. The code is our DFT code, but for the channel's lattice and spin–orbit shift and the glass's ε∞, which are VASP's.", "check_against_measurements": {"summary": "This method failed its check, against internal photoemission from one group on 12 channels and photoemission from seven groups on silicon. Between channels, a change in the insulator's conduction edge over the channel's valence edge was 0.68 eV off (root mean square), where 0.5 was allowed and predicting no change gives 0.70. A change of insulator was 0.69 eV off for electrons, against 0.64, and 0.87 for holes, against 0.92. Without silica, both were about twice as far off as predicting no change. Against internal photoemission, the conduction edges of insulators other than silica lay 0.5 eV too low on silicon, on average, and 0.5 eV too high on germanium. Barriers for holes were 0.7 eV too high on average, and Al₂O₃'s and HfO₂'s on silicon 0.9 to 2.3 eV too high. Nine of the alloy channels weren't compared, SiGe among them. The channel's gap, which the barrier for electrons subtracts, is unchecked, as are the density, the permittivity and the bonds.", "properties": {}}, "caveats": ["The potential feels no long-range field, and it sets where the ions near the interface end up, and so the interface's dipole. Melting eight pairs again in r²SCAN moved their mean barriers by up to 0.7 eV, and the standard errors leave that out.", "A stack has a gap if r²SCAN gives it over 0.3 eV at its one k-point. The others are averaged in, and the mean is unsound if they are the majority.", "By our own rule, a cell is partly crystallised if its cations' strongest Bragg peak is over half a perfect crystal's. Glassy ones have 0.15 to 0.4 of it, and some lie between.", "The hybrid's gaps of these glasses can miss those of real films by about 2 eV either way. Silica's is 9.9 eV against a measured 8.9 (Afanas'ev and Stesmans, 2000)."], "this_stack": {"electron_barrier_ev": 3.604, "hole_barrier_ev": 2.638, "r2scan_gap_at_one_k_point_ev": 1.264}, "mean_of_all_stacks": {"electron_barrier_ev": 3.641, "hole_barrier_ev": 2.602, "percent_with_a_gap": 100.0}, "partly_crystallised": false, "strongest_bragg_peak_of_the_cations": 0.268, "mean_atom_of_the_channel_faces": {"bonds_to_insulator_anions": 2.375, "bonds_to_insulator_cations": 0.125, "bonds_along_the_face": 0.0, "share_with_under_four_bonds": 0.062}, "largest_force_left_ev_angstrom": 0.101, "quench_ps": 13.8, "structure_from_learned_potential": {"lattice_angstrom": [[12.219, 0.0, 0.0], [0.0, 12.219, 0.0], [0.0, 0.0, 32.104]], "sites_fractional": [["In", 0.0269, 0.0335, 0.4649], ["In", 0.2836, 0.2071, 0.4956], ["In", 0.0039, 0.4597, 0.4741], ["In", 0.2488, 0.7434, 0.4766], ["In", 0.5572, 0.0116, 0.4844], ["In", 0.7509, 0.2477, 0.4743], ["In", 0.5469, 0.5283, 0.4643], ["In", 0.773, 0.7417, 0.4721], ["As", 0.1517, 0.3558, 0.4315], ["As", 0.3988, 0.1143, 0.4367], ["As", 0.1333, 0.8749, 0.4285], ["As", 0.3816, 0.6301, 0.4274], ["As", 0.632, 0.3692, 0.4238], ["As", 0.8786, 0.1364, 0.4224], ["As", 0.6386, 0.8712, 0.4302], ["As", 0.8996, 0.616, 0.4285], ["In", 0.0115, 0.2632, 0.3798], ["In", 0.2602, 0.0049, 0.3823], ["In", 0.0039, 0.7521, 0.3797], ["In", 0.2479, 0.4978, 0.3818], ["In", 0.4956, 0.248, 0.3808], ["In", 0.7536, 0.0016, 0.3802], ["In", 0.505, 0.7576, 0.3803], ["In", 0.7601, 0.505, 0.3804], ["As", 0.125, 0.125, 0.333], ["As", 0.375, 0.375, 0.333], ["As", 0.125, 0.625, 0.333], ["As", 0.375, 0.875, 0.333], ["As", 0.625, 0.125, 0.333], ["As", 0.875, 0.375, 0.333], ["As", 0.625, 0.625, 0.333], ["As", 0.875, 0.875, 0.333], ["In", 0.0, 0.0, 0.2854], ["In", 0.25, 0.25, 0.2854], ["In", 0.0, 0.5, 0.2854], ["In", 0.25, 0.75, 0.2854], ["In", 0.5, 0.0, 0.2854], ["In", 0.75, 0.25, 0.2854], ["In", 0.5, 0.5, 0.2854], ["In", 0.75, 0.75, 0.2854], ["As", 0.125, 0.375, 0.2379], ["As", 0.375, 0.125, 0.2379], ["As", 0.125, 0.875, 0.2379], ["As", 0.375, 0.625, 0.2379], ["As", 0.625, 0.375, 0.2379], ["As", 0.875, 0.125, 0.2379], ["As", 0.625, 0.875, 0.2379], ["As", 0.875, 0.625, 0.2379], ["In", 0.0, 0.25, 0.1903], ["In", 0.25, 0.0, 0.1903], ["In", 0.0, 0.75, 0.1903], ["In", 0.25, 0.5, 0.1903], ["In", 0.5, 0.25, 0.1903], ["In", 0.75, 0.0, 0.1903], ["In", 0.5, 0.75, 0.1903], ["In", 0.75, 0.5, 0.1903], ["As", 0.125, 0.125, 0.1427], ["As", 0.375, 0.375, 0.1427], ["As", 0.125, 0.625, 0.1427], ["As", 0.375, 0.875, 0.1427], ["As", 0.625, 0.125, 0.1427], ["As", 0.875, 0.375, 0.1427], ["As", 0.625, 0.625, 0.1427], ["As", 0.875, 0.875, 0.1427], ["In", 0.9961, 0.0038, 0.0933], ["In", 0.242, 0.2587, 0.0965], ["In", 0.988, 0.5058, 0.0912], ["In", 0.2379, 0.7628, 0.0985], ["In", 0.5018, 0.9995, 0.0953], ["In", 0.7486, 0.2554, 0.0937], ["In", 0.4921, 0.5112, 0.0934], ["In", 0.7533, 0.7445, 0.0956], ["As", 0.1239, 0.3819, 0.0451], ["As", 0.3699, 0.1317, 0.0511], ["As", 0.1135, 0.8657, 0.0443], ["As", 0.3659, 0.6563, 0.0506], ["As", 0.6341, 0.4002, 0.0458], ["As", 0.8849, 0.1423, 0.0458], ["As", 0.6378, 0.8785, 0.0505], ["As", 0.8491, 0.6219, 0.039], ["In", 0.0231, 0.2519, 0.9902], ["In", 0.2278, 0.0204, 0.0083], ["In", 0.9711, 0.7502, 0.9924], ["In", 0.2246, 0.5442, 0.0063], ["In", 0.5191, 0.2504, 0.0125], ["In", 0.7619, 0.0056, 0.0033], ["In", 0.4889, 0.7916, 0.0031], ["In", 0.7017, 0.523, 0.9748], ["O", 0.0653, 0.0055, 0.5882], ["Si", 0.0583, 0.9027, 0.7817], ["O", 0.7467, 0.7999, 0.8827], ["Hf", 0.8345, 0.3108, 0.8048], ["O", 0.12, 0.9785, 0.9044], ["O", 0.3055, 0.1953, 0.7116], ["O", 0.6362, 0.0523, 0.6178], ["O", 0.1085, 0.1467, 0.7363], ["O", 0.8312, 0.8154, 0.5231], ["O", 0.6927, 0.291, 0.9135], ["O", 0.0873, 0.5627, 0.7801], ["O", 0.1298, 0.2852, 0.5813], ["O", 0.7067, 0.3026, 0.5373], ["O", 0.4799, 0.675, 0.7375], ["Hf", 0.1634, 0.6826, 0.7281], ["O", 0.9613, 0.2669, 0.693], ["Hf", 0.9659, 0.5292, 0.8255], ["Hf", 0.5945, 0.3583, 0.5875], ["O", 0.1781, 0.9668, 0.7849], ["O", 0.85, 0.6412, 0.8499], ["O", 0.6916, 0.1, 0.507], ["Hf", 0.3347, 0.5067, 0.5424], ["O", 0.5445, 0.7592, 0.5394], ["O", 0.8267, 0.0046, 0.5901], ["Hf", 0.7026, 0.2706, 0.6784], ["O", 0.994, 0.3692, 0.807], ["Hf", 0.4777, 0.0439, 0.8339], ["Hf", 0.0846, 0.449, 0.5952], ["O", 0.0589, 0.7036, 0.6823], ["O", 0.9606, 0.809, 0.619], ["Hf", 0.5369, 0.3282, 0.9059], ["O", 0.4093, 0.9269, 0.6179], ["O", 0.1235, 0.1482, 0.5027], ["O", 0.3378, 0.0268, 0.862], ["O", 0.4791, 0.731, 0.6511], ["O", 0.1044, 0.1014, 0.9762], ["Hf", 0.333, 0.8325, 0.6684], ["Hf", 0.5883, 0.7782, 0.6983], ["Hf", 0.7718, 0.9917, 0.6486], ["O", 0.9202, 0.9121, 0.9728], ["Hf", 0.0993, 0.2437, 0.7902], ["O", 0.3496, 0.5126, 0.9663], ["O", 0.0919, 0.4222, 0.6595], ["O", 0.4392, 0.9342, 0.9701], ["Hf", 0.9882, 0.0226, 0.9365], ["O", 0.9582, 0.0215, 0.5223], ["Hf", 0.4029, 0.5893, 0.6386], ["O", 0.0668, 0.8018, 0.54], ["O", 0.6043, 0.4705, 0.7529], ["O", 0.2902, 0.8283, 0.5316], ["O", 0.5589, 0.4678, 0.868], ["O", 0.2821, 0.6694, 0.6713], ["O", 0.2785, 0.3323, 0.6542], ["O", 0.2187, 0.6166, 0.5215], ["O", 0.4952, 0.5232, 0.5265], ["O", 0.7707, 0.7015, 0.7647], ["O", 0.5962, 0.8348, 0.7615], ["Hf", 0.6979, 0.7946, 0.8067], ["O", 0.4265, 0.345, 0.7523], ["O", 0.9103, 0.5171, 0.7262], ["O", 0.2623, 0.5401, 0.7444], ["O", 0.6792, 0.6091, 0.495], ["O", 0.0458, 0.5436, 0.8769], ["Si", 0.1736, 0.4644, 0.7693], ["O", 0.8411, 0.4416, 0.9516], ["O", 0.6735, 0.6321, 0.6896], ["O", 0.75, 0.2907, 0.7478], ["O", 0.874, 0.0079, 0.8882], ["Si", 0.4627, 0.5611, 0.9497], ["Hf", 0.8519, 0.2973, 0.9108], ["O", 0.3553, 0.6701, 0.5839], ["O", 0.3995, 0.9897, 0.7778], ["O", 0.2329, 0.9671, 0.6911], ["Hf", 0.5362, 0.0536, 0.9497], ["Hf", 0.7258, 0.1411, 0.5687], ["O", 0.2505, 0.48, 0.5951], ["O", 0.4008, 0.7366, 0.8187], ["O", 0.5591, 0.548, 0.611], ["Hf", 0.9343, 0.4265, 0.6767], ["O", 0.2819, 0.7921, 0.7352], ["Hf", 0.9899, 0.5164, 0.9335], ["Hf", 0.7285, 0.5748, 0.6345], ["O", 0.0752, 0.6266, 0.6049], ["O", 0.5608, 0.1989, 0.5694], ["O", 0.8929, 0.6027, 0.6468], ["Hf", 0.1794, 0.7346, 0.5723], ["Hf", 0.7571, 0.5545, 0.7394], ["Hf", 0.1521, 0.2675, 0.685], ["O", 0.9635, 0.9818, 0.7619], ["O", 0.1265, 0.136, 0.6501], ["O", 0.0213, 0.3551, 0.9352], ["O", 0.7835, 0.9472, 0.8188], ["O", 0.5449, 0.4514, 0.9482], ["O", 0.0303, 0.9203, 0.8316], ["Hf", 0.4408, 0.5206, 0.7457], ["O", 0.2094, 0.3875, 0.809], ["Hf", 0.7103, 0.9615, 0.8818], ["Hf", 0.3619, 0.3113, 0.813], ["O", 0.5473, 0.6402, 0.9768], ["Hf", 0.1025, 0.9749, 0.6466], ["O", 0.2577, 0.1799, 0.7977], ["O", 0.6248, 0.6482, 0.8291], ["Hf", 0.9394, 0.1141, 0.718], ["Si", 0.8088, 0.6868, 0.8958], ["Hf", 0.4687, 0.6084, 0.8471], ["Hf", 0.6208, 0.626, 0.5537], ["Hf", 0.3024, 0.2885, 0.5928], ["O", 0.4082, 0.4904, 0.8088], ["Hf", 0.1779, 0.0173, 0.8501], ["O", 0.333, 0.1522, 0.5588], ["O", 0.9103, 0.1689, 0.9447], ["O", 0.071, 0.7829, 0.7638], ["O", 0.5684, 0.2249, 0.7132], ["O", 0.0017, 0.4633, 0.5402], ["Hf", 0.2721, 0.0605, 0.743], ["Si", 0.992, 0.6909, 0.6388], ["Hf", 0.4265, 0.2958, 0.6842], ["O", 0.7376, 0.2584, 0.6157], ["Hf", 0.4692, 0.0792, 0.5948], ["O", 0.683, 0.9683, 0.9437], ["Hf", 0.8529, 0.3762, 0.5552], ["O", 0.8573, 0.4203, 0.8657], ["O", 0.9249, 0.1787, 0.779], ["O", 0.5824, 0.9112, 0.8393], ["O", 0.0703, 0.1374, 0.8391], ["O", 0.4043, 0.3018, 0.8703], ["Hf", 0.593, 0.3045, 0.7694], ["O", 0.8069, 0.4891, 0.7963], ["O", 0.7834, 0.1192, 0.6899], ["O", 0.289, 0.3612, 0.523], ["O", 0.431, 0.3882, 0.5841], ["O", 0.7217, 0.693, 0.595], ["O", 0.4371, 0.625, 0.9064], ["O", 0.7265, 0.4757, 0.5786], ["O", 0.8487, 0.2007, 0.853], ["O", 0.0816, 0.5997, 0.9742], ["O", 0.4797, 0.2156, 0.949], ["O", 0.4063, 0.1881, 0.6339], ["O", 0.4988, 0.1943, 0.8056], ["Hf", 0.4234, 0.8221, 0.7674], ["O", 0.7072, 0.8651, 0.6738], ["O", 0.1321, 0.3628, 0.7402], ["O", 0.4576, 0.8846, 0.7047], ["Hf", 0.9337, 0.8876, 0.5589], ["O", 0.6156, 0.1093, 0.9994], ["O", 0.9519, 0.9953, 0.6734], ["Hf", 0.7095, 0.5046, 0.8508], ["O", 0.6768, 0.3405, 0.8234], ["O", 0.2017, 0.8419, 0.6222], ["Hf", 0.4237, 0.8329, 0.5656], ["O", 0.8947, 0.2125, 0.5592], ["O", 0.7193, 0.592, 0.9085], ["O", 0.426, 0.4728, 0.6849], ["O", 0.5757, 0.0768, 0.8865], ["Hf", 0.9121, 0.0502, 0.8268], ["O", 0.9046, 0.6815, 0.9309], ["O", 0.5674, 0.3336, 0.6486], ["O", 0.9266, 0.4056, 0.6119], ["O", 0.8666, 0.3696, 0.4908], ["O", 0.4839, 0.9776, 0.5416], ["Hf", 0.0433, 0.1441, 0.5575], ["O", 0.7612, 0.4285, 0.6762]]}, "structure_after_r2scan": {"lattice_angstrom": [[12.219, 0.0, 0.0], [0.0, 12.219, 0.0], [0.0, 0.0, 32.104]], "sites_fractional": [["In", 0.0259, 0.0275, 0.4655], ["In", 0.2812, 0.197, 0.4965], ["In", 0.0021, 0.4507, 0.4771], ["In", 0.2469, 0.7347, 0.4766], ["In", 0.5541, 0.0024, 0.4857], ["In", 0.7473, 0.2424, 0.4759], ["In", 0.5432, 0.5213, 0.4654], ["In", 0.7688, 0.7329, 0.4717], ["As", 0.151, 0.3519, 0.4326], ["As", 0.3987, 0.1092, 0.437], ["As", 0.1329, 0.87, 0.4289], ["As", 0.3819, 0.6259, 0.4275], ["As", 0.6315, 0.3649, 0.4243], ["As", 0.8779, 0.1328, 0.424], ["As", 0.6378, 0.867, 0.4303], ["As", 0.9008, 0.6096, 0.4296], ["In", 0.0095, 0.261, 0.3807], ["In", 0.2587, 0.0027, 0.3829], ["In", 0.0012, 0.7493, 0.3803], ["In", 0.2452, 0.4947, 0.3824], ["In", 0.4938, 0.2458, 0.3813], ["In", 0.7523, 0.0, 0.3808], ["In", 0.5035, 0.7556, 0.3805], ["In", 0.7584, 0.5028, 0.3812], ["As", 0.125, 0.125, 0.333], ["As", 0.375, 0.375, 0.333], ["As", 0.125, 0.625, 0.333], ["As", 0.375, 0.875, 0.333], ["As", 0.625, 0.125, 0.333], ["As", 0.875, 0.375, 0.333], ["As", 0.625, 0.625, 0.333], ["As", 0.875, 0.875, 0.333], ["In", 0.0, 0.0, 0.2854], ["In", 0.25, 0.25, 0.2854], ["In", 0.0, 0.5, 0.2854], ["In", 0.25, 0.75, 0.2854], ["In", 0.5, 0.0, 0.2854], ["In", 0.75, 0.25, 0.2854], ["In", 0.5, 0.5, 0.2854], ["In", 0.75, 0.75, 0.2854], ["As", 0.125, 0.375, 0.2379], ["As", 0.375, 0.125, 0.2379], ["As", 0.125, 0.875, 0.2379], ["As", 0.375, 0.625, 0.2379], ["As", 0.625, 0.375, 0.2379], ["As", 0.875, 0.125, 0.2379], ["As", 0.625, 0.875, 0.2379], ["As", 0.875, 0.625, 0.2379], ["In", 0.0, 0.25, 0.1903], ["In", 0.25, 0.0, 0.1903], ["In", 0.0, 0.75, 0.1903], ["In", 0.25, 0.5, 0.1903], ["In", 0.5, 0.25, 0.1903], ["In", 0.75, 0.0, 0.1903], ["In", 0.5, 0.75, 0.1903], ["In", 0.75, 0.5, 0.1903], ["As", 0.125, 0.125, 0.1427], ["As", 0.375, 0.375, 0.1427], ["As", 0.125, 0.625, 0.1427], ["As", 0.375, 0.875, 0.1427], ["As", 0.625, 0.125, 0.1427], ["As", 0.875, 0.375, 0.1427], ["As", 0.625, 0.625, 0.1427], ["As", 0.875, 0.875, 0.1427], ["In", 0.9953, 0.0032, 0.093], ["In", 0.2412, 0.2582, 0.0959], ["In", 0.9876, 0.5053, 0.0914], ["In", 0.2364, 0.764, 0.0979], ["In", 0.5005, 0.9989, 0.0946], ["In", 0.7484, 0.255, 0.0934], ["In", 0.4922, 0.5094, 0.093], ["In", 0.7544, 0.7425, 0.0953], ["As", 0.1154, 0.3739, 0.0451], ["As", 0.3624, 0.1253, 0.0501], ["As", 0.1063, 0.8602, 0.0434], ["As", 0.3602, 0.6488, 0.0507], ["As", 0.6291, 0.3947, 0.0445], ["As", 0.878, 0.1355, 0.0455], ["As", 0.6304, 0.8697, 0.0505], ["As", 0.8432, 0.6104, 0.0404], ["In", 0.0128, 0.2411, 0.9897], ["In", 0.2202, 0.0132, 0.0064], ["In", 0.9609, 0.7392, 0.9926], ["In", 0.214, 0.5368, 0.0075], ["In", 0.5138, 0.2409, 0.0119], ["In", 0.7549, 0.9953, 0.0031], ["In", 0.4822, 0.7797, 0.0026], ["In", 0.6878, 0.5085, 0.9726], ["O", 0.0643, 0.0021, 0.5927], ["Si", 0.0503, 0.8852, 0.7826], ["O", 0.7341, 0.7859, 0.882], ["Hf", 0.8264, 0.2944, 0.8035], ["O", 0.1083, 0.9599, 0.9059], ["O", 0.2969, 0.1754, 0.7111], ["O", 0.6295, 0.0442, 0.617], ["O", 0.1054, 0.1333, 0.7415], ["O", 0.823, 0.8067, 0.5236], ["O", 0.683, 0.278, 0.9137], ["O", 0.0804, 0.5461, 0.7816], ["O", 0.1237, 0.2671, 0.587], ["O", 0.7028, 0.293, 0.5381], ["O", 0.4668, 0.6593, 0.736], ["Hf", 0.1552, 0.6659, 0.7293], ["O", 0.9544, 0.2634, 0.6986], ["Hf", 0.9552, 0.5149, 0.8257], ["Hf", 0.5887, 0.3495, 0.5884], ["O", 0.171, 0.947, 0.7867], ["O", 0.8382, 0.6258, 0.8503], ["O", 0.6878, 0.0912, 0.5081], ["Hf", 0.3307, 0.4973, 0.5435], ["O", 0.5397, 0.7484, 0.5413], ["O", 0.8214, 0.9919, 0.5907], ["Hf", 0.6973, 0.2588, 0.6788], ["O", 0.9842, 0.3549, 0.8075], ["Hf", 0.4659, 0.029, 0.8336], ["Hf", 0.0802, 0.4357, 0.5988], ["O", 0.0564, 0.7033, 0.6827], ["O", 0.9648, 0.8025, 0.6196], ["Hf", 0.5268, 0.3127, 0.905], ["O", 0.4011, 0.9169, 0.6184], ["O", 0.1201, 0.1411, 0.5038], ["O", 0.3273, 0.0079, 0.8625], ["O", 0.4673, 0.719, 0.6494], ["O", 0.0939, 0.0921, 0.9752], ["Hf", 0.3211, 0.8167, 0.6684], ["Hf", 0.5751, 0.7651, 0.6971], ["Hf", 0.7653, 0.9783, 0.6494], ["O", 0.9087, 0.9022, 0.9739], ["Hf", 0.0909, 0.2281, 0.7934], ["O", 0.3367, 0.5011, 0.9674], ["O", 0.0867, 0.4127, 0.6629], ["O", 0.4338, 0.9235, 0.9703], ["Hf", 0.9759, 0.0097, 0.9362], ["O", 0.9592, 0.0088, 0.5233], ["Hf", 0.3947, 0.5717, 0.6383], ["O", 0.0592, 0.7893, 0.5399], ["O", 0.5957, 0.4561, 0.7526], ["O", 0.2847, 0.8156, 0.5326], ["O", 0.5491, 0.4519, 0.868], ["O", 0.276, 0.6518, 0.6717], ["O", 0.2659, 0.3114, 0.6546], ["O", 0.214, 0.6038, 0.5202], ["O", 0.4927, 0.5077, 0.5276], ["O", 0.7637, 0.6881, 0.7662], ["O", 0.5845, 0.8158, 0.761], ["Hf", 0.6867, 0.7806, 0.8066], ["O", 0.4179, 0.3283, 0.7519], ["O", 0.9042, 0.5129, 0.7274], ["O", 0.2554, 0.5246, 0.746], ["O", 0.6751, 0.6023, 0.4956], ["O", 0.033, 0.5293, 0.8775], ["Si", 0.1678, 0.449, 0.7715], ["O", 0.8298, 0.4292, 0.9516], ["O", 0.6667, 0.6226, 0.6902], ["O", 0.7409, 0.2765, 0.7472], ["O", 0.8642, 0.9939, 0.8874], ["Si", 0.4494, 0.5463, 0.9495], ["Hf", 0.8418, 0.2837, 0.9101], ["O", 0.35, 0.6526, 0.5829], ["O", 0.3889, 0.973, 0.7781], ["O", 0.2139, 0.9478, 0.6912], ["Hf", 0.5298, 0.0424, 0.9495], ["Hf", 0.7199, 0.1314, 0.5696], ["O", 0.2431, 0.4693, 0.5961], ["O", 0.3902, 0.7202, 0.8187], ["O", 0.5569, 0.5393, 0.6126], ["Hf", 0.9283, 0.4164, 0.6795], ["O", 0.2708, 0.7757, 0.736], ["Hf", 0.9788, 0.505, 0.9343], ["Hf", 0.7248, 0.5652, 0.6354], ["O", 0.0695, 0.6142, 0.6061], ["O", 0.5532, 0.192, 0.5697], ["O", 0.888, 0.5988, 0.6484], ["Hf", 0.1723, 0.7195, 0.5709], ["Hf", 0.7492, 0.5433, 0.7397], ["Hf", 0.1412, 0.2531, 0.6882], ["O", 0.9613, 0.9673, 0.7613], ["O", 0.0729, 0.1086, 0.6665], ["O", 0.0103, 0.344, 0.9358], ["O", 0.7728, 0.9346, 0.8179], ["O", 0.5293, 0.4352, 0.948], ["O", 0.0181, 0.9027, 0.8321], ["Hf", 0.4331, 0.5049, 0.7452], ["O", 0.2016, 0.3734, 0.8116], ["Hf", 0.7006, 0.9487, 0.881], ["Hf", 0.3535, 0.2946, 0.8127], ["O", 0.5356, 0.6264, 0.9757], ["Hf", 0.0798, 0.9406, 0.6482], ["O", 0.2509, 0.1649, 0.799], ["O", 0.6134, 0.6324, 0.8285], ["Hf", 0.9455, 0.0965, 0.7136], ["Si", 0.7959, 0.673, 0.8957], ["Hf", 0.4582, 0.5922, 0.8468], ["Hf", 0.6179, 0.6161, 0.5548], ["Hf", 0.2986, 0.2775, 0.5931], ["O", 0.401, 0.4743, 0.8083], ["Hf", 0.1671, 0.9968, 0.8517], ["O", 0.3285, 0.1414, 0.5588], ["O", 0.8982, 0.1561, 0.9444], ["O", 0.0631, 0.7639, 0.7659], ["O", 0.5616, 0.2095, 0.7127], ["O", 0.0008, 0.4474, 0.5433], ["Hf", 0.2599, 0.0432, 0.7434], ["Si", 0.9896, 0.6815, 0.6398], ["Hf", 0.419, 0.2796, 0.6842], ["O", 0.733, 0.2534, 0.6152], ["Hf", 0.4646, 0.067, 0.5946], ["O", 0.6758, 0.9569, 0.9431], ["Hf", 0.8482, 0.365, 0.5579], ["O", 0.8465, 0.4061, 0.8653], ["O", 0.9178, 0.1628, 0.7782], ["O", 0.5715, 0.8981, 0.8383], ["O", 0.0621, 0.1192, 0.8408], ["O", 0.3952, 0.2817, 0.8699], ["Hf", 0.5846, 0.2891, 0.7689], ["O", 0.7979, 0.4737, 0.7959], ["O", 0.784, 0.1116, 0.6869], ["O", 0.2838, 0.3489, 0.5264], ["O", 0.4233, 0.3859, 0.5886], ["O", 0.7194, 0.6831, 0.5956], ["O", 0.4235, 0.6078, 0.9059], ["O", 0.7218, 0.4663, 0.5796], ["O", 0.8401, 0.1867, 0.8525], ["O", 0.0708, 0.5902, 0.9746], ["O", 0.4708, 0.203, 0.9492], ["O", 0.4004, 0.1756, 0.6336], ["O", 0.4912, 0.1783, 0.8051], ["Hf", 0.4129, 0.8058, 0.7675], ["O", 0.6898, 0.8565, 0.6736], ["O", 0.1304, 0.3462, 0.7421], ["O", 0.4436, 0.8701, 0.7051], ["Hf", 0.9266, 0.8773, 0.5584], ["O", 0.6113, 0.101, 0.9986], ["O", 0.9281, 0.9605, 0.6753], ["Hf", 0.6992, 0.489, 0.85], ["O", 0.668, 0.3246, 0.8228], ["O", 0.1953, 0.8226, 0.6211], ["Hf", 0.4174, 0.82, 0.5673], ["O", 0.8909, 0.2009, 0.5602], ["O", 0.7059, 0.5783, 0.9081], ["O", 0.416, 0.4555, 0.6847], ["O", 0.5651, 0.063, 0.8862], ["Hf", 0.9031, 0.0354, 0.8252], ["O", 0.8897, 0.6688, 0.9316], ["O", 0.5613, 0.3207, 0.6492], ["O", 0.92, 0.3981, 0.6148], ["O", 0.862, 0.365, 0.4932], ["O", 0.4782, 0.9643, 0.5421], ["Hf", 0.0393, 0.134, 0.5586], ["O", 0.7554, 0.419, 0.678]]}, "definitions": "The barrier for holes is the channel's valence edge less the insulator's, and that for electrons is the insulator's conduction edge less the channel's. By our own rule, the glass's valence edge passes over one filled level for every 20 anions, which in oxides usually puts it 0.2 to 0.7 eV under the highest, and with nitrogen can put it further. Its conduction edge passes over up to as many empty levels that are spread over fewer than ten atoms.", "run_times": ["r²SCAN and HSE06 on the channel's crystal in our DFT code (8 atoms): 52 s on 16 vCPUs (AMD EPYC).", "melt, quench and vibrations of the glass with PET-MAD, 6 runs (99 atoms): 1,576 to 2,757 s each on 4 vCPUs (AMD EPYC).", "r²SCAN relaxation of the glass in our DFT code, 6 runs (99 atoms): 158 to 299 s each on 16 vCPUs (AMD EPYC, Intel Xeon).", "levels of the glass in our DFT code, once with HSE06 and twice with dielectric-dependent PBE0, 6 runs (99 atoms): 419 to 753 s each on 16 vCPUs (AMD EPYC, Intel Xeon).", "melt and quench of the insulator on the channel with PET-MAD, 10 runs (250 atoms): 681 to 1,716 s each on 16 vCPUs (AMD EPYC, Intel Xeon).", "r²SCAN relaxation of the stack in our DFT code, 10 runs (250 atoms): 409 to 1,880 s each on 16 vCPUs (AMD EPYC, Intel Xeon)."]}